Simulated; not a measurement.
{"formula": "BiCdO2I", "space_group": "P2_1/m", "property": "band gap", "method": {"name": "HSE06, without phonons or spin–orbit coupling, but for the values that name the coupling", "program": "dft", "known_error": "In our tests on 56 compounds of Tl, Pb or Bi, HSE06 without spin–orbit coupling missed the measured gap by 0.5 eV on average, and was usually too wide."}, "notes": ["The change that spin–orbit coupling makes to the gap is from HSE06 made self-consistent with it.", "In our tests on 16 gaps under 4 eV, HSE06 with the coupling was 0.2 eV narrower than measured on average, and it can be 1 eV narrower in an ionic crystal.", "Coordinates of k are in the reciprocal axes of the conventional cell."], "structure": {"cell": {"a": 6.829, "b": 4.211, "c": 7.692, "beta": 98.95}, "sites": [["Bi", "2e", 0.1666, 0.25, 0.3989], ["Cd", "2e", 0.1344, 0.25, 0.8962], ["O", "2e", -0.0095, 0.25, 0.1426], ["O", "2e", 0.9625, 0.25, 0.5976], ["I", "2e", 0.5173, 0.25, 0.7877]], "relaxed_in": "r²SCAN+rVV10", "starting_structure": "a calculated one from the Alexandria database"}, "values": {"band_gap_eV": 3.09, "gap_type": "indirect", "valence_top_at": "zone-boundary point k = (0.5, 0, −0.5)", "conduction_bottom_at": "zone-boundary point k = (0, 0, 0.5)", "least_direct_gap_eV": 3.43, "least_direct_gap_at": "zone-boundary point k = (0, 0, 0.5)", "band_gap_with_spin_orbit_eV": 2.83, "least_direct_gap_with_spin_orbit_eV": 3.02}, "measured": ["Measured on CdBiO2I (alloy, I4/mmm): band gap 2.52 eV (nanostructure, optical absorption edge)."], "ground_state": {"method": "r²SCAN+rVV10", "program": "dft", "energy_above_hull_meV_per_atom": 20, "band_gap_eV": 2.54, "band_gap_with_spin_orbit_eV": 2.32, "magnetic_order": "none"}, "notes_on_the_results": {"notes": ["The remaining notes are on the crystal's structure and ground state.", "The crystal lies 20 meV per atom above another structure of this formula, one from our own calculations in space group C2/m."]}, "run_times": {"this_property": ["HSE06 single point with band energies (10 atoms, 50 k-points, bands at 7 k-points): 25 s on 16 vCPUs (Intel Xeon).", "HSE06 single point (10 atoms, 16 k-points): 8 s on 16 vCPUs (Intel Xeon).", "HSE06+SOC single point (10 atoms, 16 k-points): 44 s on 16 vCPUs (AMD EPYC).", "Together these used 21 vCPU-minutes."]}}